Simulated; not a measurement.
{"formula": "La7P5S", "space_group": "Cmcm", "property": "magnetic ground state among collinear orders", "method": {"name": "r²SCAN+rVV10", "program": "dft", "known_error": "On metals with no moment on V to Ni or in an f shell in our tests, it told rightly whether a magnet has a net moment or is an antiferromagnet in 4 of 7, gave moments to 7 of 18 that have no magnetic order, and made weak magnets' moments several times too large. Its competing phases and elements may have used any of our builds. Put on one zero, their energies agreed within 0.13 meV per atom in nine of ten, but about one magnetic run in fifty ended in another state."}, "notes": ["The moments are spins alone, and a site's is that within a sphere whose radius is about 0.4 of its atom's shortest bond.", "A label such as La1 counts that element's sites, in the structure's order."], "caution": "Some of these results are doubtful; see the notes after them.", "structure": {"cell": {"a": 4.218, "b": 14.02, "c": 24.752}, "sites": [["La", "4c", 0, 0.4526, 0.25], ["La", "8f", 0, 0.0857, 0.6056], ["La", "8f", 0, 0.182, 0.1782], ["La", "8f", 0, 0.3617, 0.536], ["P", "4a", 0, 0, 0], ["P", "8f", 0, 0.274, 0.076], ["P", "8f", 0, 0.4518, 0.6473], ["S", "4c", 0, 0.8005, 0.25]], "relaxed_in": "r²SCAN+rVV10", "starting_structure": "a calculated one from the Alexandria database"}, "values": {"magnetic_order": "antiferromagnetic", "kind_of_order_is_decided_in_this_method": true, "net_moment_μB_per_formula_unit": 0.0, "site_moments_μB": {"La1": [0.12, -0.12], "La3": [0.06, -0.06], "P3": [0.01, -0.01], "S": [0.01, -0.01]}, "list_of_orders": [{"order": "the ground state's order (spins opposed in all of the La1–La1 pairs at 7.32 Å)", "energy_meV_per_magnetic_atom": -16.2}, {"order": "an opposed order", "energy_meV_per_magnetic_atom": -14.2}, {"order": "spins opposed in all of the La3–La3 pairs at 4.22 Å and half at 9.27 Å", "energy_meV_per_magnetic_atom": -5.7}, {"order": "parallel spins", "energy_meV_per_magnetic_atom": 0}]}, "ground_state": {"method": "r²SCAN+rVV10", "program": "dft", "energy_above_hull_meV_per_atom": 78}, "notes_on_the_results": {"notes": ["By their coarse meshes of k-points, the list's energies can be several meV off.", "Spins are parallel out to 4.22 Å, and opposed in all of the La1–La1 pairs at 7.32 Å and in none at 8.44 Å. Each spin is spread over several atoms or lies between them. The spin density's absolute value adds up to 1.07 μB per formula unit, and the moments within atomic spheres, without their signs, to 0.26. The state that counts as parallel spins has a net moment of 0.90 μB per formula unit. DFT often gives a metal weak moments that the real one lacks, so this one's may not be real.", "This is the lowest state found from 17 collinear starts. The list's distances and energies, per magnetic atom, are from rougher runs with fewer k-points, on the structure relaxed from parallel spins. With the full k-points, and relaxed only where that promised a gain, this state lies 17.9 meV per magnetic atom below parallel spins. Relaxing this order promised next to no gain, so its structure is the one to which the parallel start relaxed. Most of the moment lies outside the spheres of the atoms that count as magnetic, so these energies aren't couplings between those atoms' spins. The list leaves out the starts that lost their opposed spins, or that were compared only on other k-points, and some higher states. The atoms that count as magnetic here are 1/7 of the La."]}}